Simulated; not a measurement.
{"material": "amorphous SiO₂/largely crystalline HfO₂ with an oxide layer of 50% Dy and 50% V", "family": "dipole layers between amorphous silica and largely crystalline hafnia", "design": {"dopant": "Dy", "codopant": "V", "share": 50}, "added_cations_1e14_per_cm2": {"Dy": 3.63, "V": 3.63}, "method": "Learned potentials made this structure. NEP89 quenched the two films, and PET-MAD relaxed them, and then, with every mass set to 25 u, melted the middle of the stack at 5000 K, held it at 3200 K for 4.5 ps, cooled it to 1400 K in 9 ps and then to 100 K, and relaxed it. r²SCAN in our DFT code at 500 eV (PAW, Γ point, dipole correction) then relaxed it for up to 12 steps, towards 0.12 eV/Å. Atoms tagged 0 stayed where the potentials put them, and those tagged 2 moved as one body. The undoped stacks' and crystalline oxides' values were calculated beforehand in our DFT code, with the same PAW files. A threshold shift is the vacuum step of a blank, which is the same stack with a layer of HfO₂, less this stack's. The learned potential is poor for open 4f shells, so it melted Y in place of Dy, and only the DFT relaxation tells the two apart. There Dy is trivalent, with its 4f electrons held in the core, so their levels are left out of the gap.", "check_against_measurements": "This method missed its check: for six elements, differences between mean shifts were 0.32 V off, where 0.25 was allowed and predicting no change gives 0.44. That supports a large change's direction, and not its size. The other quantities are unchecked. Measured with Dy alone, in other stacks: about −0.25 V from a 1 nm cap, of which an unknown share reached the interface (Van Elshocht et al., Journal of Vacuum Science and Technology B 27, 209, 2009). No measured shift was compared for V.", "limits": "There is no silicon channel, gate metal or fixed charge, and the layer was put at the interface by hand. The potentials have no explicit long-range electrostatics. PET-MAD's energies favour large dipoles more than r²SCAN's do, so it probably exaggerates differences between layers. The slab's free faces can set its gap. The melt's height is fixed by an assumed volume for each oxide, which the added thickness mostly repeats.", "note": "This is one small glass. Its step scatters from glass to glass by 0.6 to 1.2 V, depending on the layer, so only the mean of many is a prediction. A state's shares are as our DFT code divides it among the atoms, and another division would give other shares.", "caution": "Some of these results are doubtful; see the notes after them.", "zero_of_the_shifts": "The blank only adds HfO₂ to HfO₂, which should shift nothing, yet its vacuum step lies 0.26 ± 0.05 V from that of the stack with no layer, for an unknown cause. So the zero of these shifts is unsure by about that much, and those from the blank were mostly more negative than the measured ones.", "threshold_shift_of_all_cells_V": {"mean": -0.297, "standard_error": 0.083, "cells": 126, "mean_from_the_stack_with_no_layer": -0.037}, "r2SCAN": {"vacuum_step_hafnia_less_silica_eV": -1.487, "slab_gap_eV": 1.705, "highest_filled_state_shares": {"Si": 0.0, "O": 0.95, "Hf": 0.04, "Dy": 0.0, "V": 0.0}, "lowest_empty_state_shares": {"Si": 0.01, "O": 0.26, "Hf": 0.02, "Dy": 0.01, "V": 0.71}, "threshold_shift_V": -0.207, "largest_force_left_eV_per_angstrom": 0.097, "dopants": {"Dy": {"effective_coordination_number": 5.94, "oxygen_bond_angstrom": 2.3, "share_of_its_oxygens_on_Si": 0.58, "share_of_its_oxygens_on_Hf": 0.37}, "V": {"effective_coordination_number": 4.04, "oxygen_bond_angstrom": 1.726, "share_of_its_oxygens_on_Si": 0.35, "share_of_its_oxygens_on_Hf": 0.59}}, "Si_O_Si_bridges": 41, "oxygens_on_one_Si": 14, "O_O_bonds": 0}, "structure_from_the_learned_potentials": {"cell_angstrom": [10.5, 10.5, 30.0], "elements": "Si O O O O O Si O O O O O Si Si O Si O O O Si O O O Si O Si Si Si O O Si Si O Si Si Si O O O Si Si O Si O O Si O O O O O Si O Si O O O O Si O Si O Si O O O O O O O O O O O O O O O Hf Hf O O O O O Hf Hf Hf Hf O O O O O O O Hf O Hf Hf O Hf O Hf Hf O O O O O Hf O O O O O O Hf O O O Hf O O Hf Hf O Hf O O Hf O Hf Hf O Hf O O O O O O Hf Hf Dy O O O V O V O O O O V O O O V Dy Dy O Dy O O O O", "tags": "110111110011111110000100100001110110001000001000001010101010001011100111111222121221212111212211212222212221112112122112121111122212212211122211111111111111111111111111", "positions_angstrom": [[0.286, 1.76, 11.879], [10.275, 4.876, 11.76], [5.498, 1.942, 7.981], [5.484, 8.551, 11.936], [8.913, 2.908, 15.523], [3.521, 7.548, 10.308], [2.408, 6.61, 9.631], [2.957, 1.015, 14.718], [8.62, 5.064, 6.882], [3.021, 6.167, 8.188], [3.614, 0.176, 12.32], [7.958, 6.397, 12.163], [6.595, 9.377, 11.072], [5.976, 3.405, 12.997], [3.632, 6.913, 12.786], [7.313, 2.732, 15.578], [6.863, 4.092, 11.835], [2.45, 4.68, 5.978], [6.457, 4.384, 8.21], [3.416, 8.642, 6.442], [3.221, 0.674, 7.621], [7.9, 5.694, 9.64], [1.993, 8.897, 7.238], [6.089, 3.212, 7.159], [10.244, 0.611, 14.969], [8.752, 9.887, 7.504], [2.376, 6.126, 6.673], [6.188, 8.374, 7.993], [5.011, 3.895, 6.156], [3.809, 1.567, 10.087], [1.368, 4.527, 11.777], [4.596, 1.087, 11.417], [9.232, 0.253, 6.204], [7.07, 5.561, 11.055], [10.134, 2.203, 14.708], [0.744, 7.982, 7.765], [3.233, 3.182, 7.974], [9.786, 8.64, 7.676], [1.063, 7.484, 9.292], [7.53, 5.58, 7.997], [8.826, 3.444, 6.783], [0.48, 1.343, 7.821], [0.002, 1.269, 6.262], [3.533, 9.895, 5.412], [2.058, 5.277, 10.525], [3.462, 3.5, 6.375], [7.404, 2.807, 6.311], [4.726, 8.61, 7.376], [8.807, 0.345, 8.823], [3.287, 2.171, 5.468], [2.808, 3.348, 18.873], [3.953, 1.818, 8.523], [7.926, 9.313, 14.918], [2.821, 0.724, 6.015], [1.596, 2.861, 11.866], [9.991, 2.781, 5.855], [4.789, 2.46, 12.346], [9.069, 2.975, 8.325], [4.545, 7.283, 11.566], [6.768, 6.92, 7.575], [9.789, 1.638, 8.882], [0.836, 6.633, 6.835], [3.726, 10.321, 13.914], [7.237, 9.408, 7.33], [5.991, 0.424, 11.021], [10.194, 1.97, 10.393], [9.882, 2.413, 13.099], [3.229, 7.18, 5.761], [1.272, 0.677, 5.501], [8.027, 9.409, 11.763], [6.825, 2.491, 14.038], [6.378, 8.691, 9.577], [9.222, 5.333, 20.836], [8.169, 3.252, 18.778], [8.731, 1.837, 20.974], [10.102, 5.366, 24.539], [2.045, 5.371, 24.578], [7.614, 3.623, 22.77], [2.244, 1.355, 19.279], [0.897, 0.116, 24.159], [3.66, 8.828, 20.969], [10.14, 3.615, 22.581], [2.047, 8.865, 24.578], [5.637, 3.731, 18.974], [4.847, 5.377, 24.52], [9.898, 0.214, 20.444], [3.478, 8.87, 23.044], [9.785, 3.466, 20.288], [1.51, 3.669, 17.208], [3.65, 10.416, 18.989], [4.849, 1.877, 24.522], [6.797, 6.213, 19.641], [10.139, 7.117, 22.582], [4.888, 7.122, 22.561], [1.564, 1.518, 17.42], [6.364, 1.092, 19.437], [8.73, 5.373, 23.066], [4.248, 7.487, 18.818], [8.73, 1.873, 23.066], [0.898, 7.118, 24.16], [7.616, 7.125, 22.77], [6.138, 0.125, 24.153], [4.847, 8.874, 24.518], [2.475, 8.535, 19.294], [0.899, 3.617, 24.16], [2.359, 0.117, 22.76], [4.887, 3.62, 22.565], [0.192, 3.958, 18.612], [0.698, 1.928, 20.451], [3.93, 5.51, 20.909], [6.14, 3.624, 24.153], [8.898, 0.584, 18.632], [9.149, 8.888, 20.899], [7.287, 5.375, 24.583], [3.737, 1.778, 20.867], [2.362, 3.62, 22.763], [10.103, 8.873, 24.538], [10.08, 6.737, 16.531], [8.406, 5.805, 16.991], [2.049, 1.866, 24.578], [6.246, 8.923, 20.538], [6.14, 7.125, 24.15], [6.467, 3.992, 16.141], [0.072, 7.524, 12.639], [5.324, 7.176, 20.496], [7.01, 5.003, 18.106], [10.042, 7.548, 18.323], [3.479, 1.87, 23.046], [7.29, 1.876, 24.588], [7.612, 0.126, 22.772], [4.265, 3.697, 20.241], [7.287, 8.876, 24.584], [3.478, 5.372, 23.046], [5.026, 10.425, 20.469], [2.359, 7.12, 22.759], [8.73, 8.876, 23.064], [1.389, 7.202, 20.221], [1.147, 5.539, 16.48], [3.658, 6.231, 15.457], [4.886, 0.123, 22.565], [10.107, 1.867, 24.534], [10.138, 0.113, 22.579], [9.967, 7.148, 20.256], [4.405, 7.75, 16.821], [9.551, 9.515, 13.333], [0.981, 2.982, 15.218], [0.53, 0.246, 12.25], [1.092, 10.051, 19.542], [6.294, 9.22, 15.249], [5.345, 5.865, 17.124], [9.579, 6.147, 12.767], [1.945, 4.933, 13.222], [2.918, 9.048, 14.495], [5.568, 6.122, 10.988], [2.563, 8.539, 17.216], [4.726, 4.907, 15.73], [3.537, 3.769, 16.127], [5.681, 9.321, 16.894], [5.314, 10.345, 14.276], [7.586, 1.622, 18.421], [2.001, 7.033, 14.105], [2.883, 3.051, 13.962], [7.061, 1.568, 16.721], [1.486, 10.164, 15.988], [5.696, 7.69, 15.013], [4.985, 4.34, 13.96], [9.618, 5.855, 14.388], [0.301, 8.273, 15.324]]}, "structure_after_r2SCAN": {"cell_angstrom": [10.5, 10.5, 30.0], "elements": "Si O O O O O Si O O O O O Si Si O Si O O O Si O O O Si O Si Si Si O O Si Si O Si Si Si O O O Si Si O Si O O Si O O O O O Si O Si O O O O Si O Si O Si O O O O O O O O O O O O O O O Hf Hf O O O O O Hf Hf Hf Hf O O O O O O O Hf O Hf Hf O Hf O Hf Hf O O O O O Hf O O O O O O Hf O O O Hf O O Hf Hf O Hf O O Hf O Hf Hf O Hf O O O O O O Hf Hf Dy O O O V O V O O O O V O O O V Dy Dy O Dy O O O O", "tags": "110111110011111110000100100001110110001000001000001010101010001011100111111222121221212111212211212222212221112112122112121111122212212211122211111111111111111111111111", "positions_angstrom": [[0.415, 1.804, 11.811], [10.368, 4.927, 11.634], [5.498, 1.942, 7.981], [5.577, 8.57, 11.918], [9.052, 3.044, 15.38], [3.612, 7.641, 10.215], [2.466, 6.686, 9.612], [3.054, 1.054, 14.596], [8.62, 5.064, 6.882], [3.021, 6.167, 8.188], [3.702, 0.127, 12.243], [7.996, 6.414, 12.116], [6.678, 9.389, 11.034], [6.081, 3.4, 12.847], [3.651, 6.98, 12.672], [7.461, 2.82, 15.4], [6.936, 4.085, 11.672], [2.45, 4.68, 5.978], [6.457, 4.384, 8.21], [3.416, 8.642, 6.442], [3.221, 0.674, 7.621], [7.959, 5.72, 9.601], [1.993, 8.897, 7.238], [6.089, 3.212, 7.159], [10.366, 0.722, 14.882], [8.752, 9.887, 7.504], [2.376, 6.126, 6.673], [6.188, 8.374, 7.993], [5.011, 3.895, 6.156], [3.814, 1.553, 10.077], [1.458, 4.576, 11.706], [4.663, 1.059, 11.35], [9.232, 0.253, 6.204], [7.115, 5.592, 10.994], [10.27, 2.307, 14.594], [0.744, 7.982, 7.765], [3.233, 3.182, 7.974], [9.786, 8.64, 7.676], [1.091, 7.517, 9.298], [7.53, 5.58, 7.997], [8.826, 3.444, 6.783], [0.48, 1.343, 7.821], [0.002, 1.269, 6.262], [3.533, 9.895, 5.412], [2.184, 5.344, 10.5], [3.462, 3.5, 6.375], [7.404, 2.807, 6.311], [4.726, 8.61, 7.376], [8.807, 0.345, 8.823], [3.287, 2.171, 5.468], [2.993, 3.498, 18.637], [3.953, 1.818, 8.523], [8.098, 9.437, 14.843], [2.821, 0.724, 6.015], [1.708, 2.914, 11.762], [9.991, 2.781, 5.855], [4.879, 2.435, 12.267], [9.069, 2.975, 8.325], [4.612, 7.342, 11.488], [6.768, 6.92, 7.575], [9.789, 1.638, 8.882], [0.836, 6.633, 6.835], [3.866, 10.354, 13.843], [7.237, 9.408, 7.33], [6.06, 0.426, 10.925], [10.248, 1.98, 10.364], [9.993, 2.481, 12.991], [3.229, 7.18, 5.761], [1.272, 0.677, 5.501], [8.11, 9.447, 11.721], [6.976, 2.526, 13.875], [6.427, 8.663, 9.571], [9.386, 5.456, 20.585], [8.376, 3.363, 18.513], [8.933, 1.96, 20.692], [10.322, 5.497, 24.266], [2.265, 5.503, 24.305], [7.833, 3.755, 22.497], [2.449, 1.49, 19.025], [1.117, 0.248, 23.886], [3.851, 8.96, 20.704], [10.359, 3.747, 22.308], [2.266, 8.996, 24.305], [5.832, 3.848, 18.756], [5.066, 5.509, 24.247], [10.106, 0.339, 20.175], [3.697, 9.002, 22.77], [9.985, 3.6, 20.046], [1.689, 3.831, 16.998], [3.838, 10.54, 18.705], [5.068, 2.008, 24.248], [7.002, 6.362, 19.383], [10.359, 7.249, 22.309], [5.108, 7.254, 22.288], [1.72, 1.687, 17.198], [6.576, 1.237, 19.222], [8.95, 5.505, 22.793], [4.404, 7.592, 18.563], [8.949, 2.005, 22.792], [1.117, 7.25, 23.887], [7.835, 7.257, 22.497], [6.358, 0.257, 23.88], [5.066, 9.006, 24.244], [2.637, 8.635, 19.064], [1.118, 3.748, 23.887], [2.579, 0.249, 22.487], [5.107, 3.752, 22.292], [0.38, 4.164, 18.393], [0.896, 2.057, 20.187], [4.132, 5.649, 20.645], [6.359, 3.756, 23.88], [9.109, 0.676, 18.358], [9.358, 9.025, 20.641], [7.506, 5.507, 24.31], [3.939, 1.902, 20.602], [2.581, 3.752, 22.49], [10.322, 9.005, 24.264], [10.209, 6.877, 16.33], [8.558, 5.916, 16.75], [2.268, 1.998, 24.305], [6.423, 9.056, 20.233], [6.359, 7.256, 23.877], [6.602, 4.078, 15.943], [0.139, 7.592, 12.446], [5.515, 7.309, 20.223], [7.184, 5.119, 17.882], [10.163, 7.722, 18.092], [3.698, 2.001, 22.773], [7.509, 2.008, 24.315], [7.831, 0.258, 22.498], [4.448, 3.83, 20.0], [7.506, 9.008, 24.311], [3.697, 5.504, 22.772], [5.21, 10.555, 20.188], [2.578, 7.252, 22.486], [8.949, 9.007, 22.791], [1.549, 7.28, 19.946], [1.329, 5.724, 16.228], [3.834, 6.304, 15.231], [5.106, 0.255, 22.292], [10.326, 1.999, 24.261], [10.357, 0.245, 22.306], [10.128, 7.268, 20.009], [4.508, 7.852, 16.565], [9.704, 9.574, 13.244], [1.121, 3.103, 15.052], [0.704, 0.308, 12.208], [1.286, 10.187, 19.248], [6.459, 9.336, 15.112], [5.519, 5.992, 16.898], [9.665, 6.217, 12.606], [2.027, 4.968, 13.152], [3.148, 9.06, 14.492], [5.612, 6.148, 10.944], [2.642, 8.572, 17.02], [4.895, 4.994, 15.539], [3.692, 3.856, 15.941], [5.795, 9.404, 16.73], [5.463, 10.472, 14.16], [7.802, 1.727, 18.197], [2.058, 7.072, 14.034], [3.034, 3.106, 13.825], [7.216, 1.64, 16.52], [1.61, 10.271, 15.871], [5.88, 7.809, 14.817], [5.118, 4.378, 13.779], [9.799, 5.943, 14.226], [0.394, 8.409, 15.092]]}, "notes_on_the_results": {"known_limit": "Where our DFT code holds a lanthanide's 4f shell in the core, it uses pslibrary's PAW files with an added f projector. That projector was set by agreement with VASP, so a repeat in VASP isn't wholly independent. "}, "run_times": ["melt and quench of 2 cells with the learned potential PET-MAD, 64 runs (168 atoms): 2,543 to 5,725 s each on 4 vCPUs (AMD EPYC, Intel Xeon).", "r²SCAN relaxation in our DFT code, 128 runs (168 atoms): 115 to 1,198 s each on 16 vCPUs (AMD EPYC, Intel Xeon).", "HSE06 single point in our DFT code, 4 runs (168 atoms): 693 to 1,513 s each on 16 vCPUs (AMD EPYC, Intel Xeon)."]}